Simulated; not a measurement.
{"formula": "NiFeCr4S8", "space_group": "F-43m", "property": "plasma frequency and Fermi velocity", "method": {"name": "r²SCAN", "program": "The DFT code and BoltzTraP2 26.3.1", "known_error": "In our tests on 28 metals, its plasma frequencies missed the measured ones by 13% in the median and were mostly too high, most of all in the magnets Fe and FeSn, at 1.7 and 2.6 times the measured."}, "notes": ["BoltzTraP2 interpolated the bands from 196 irreducible k-points. The sums over the Fermi surface are at 300 K, without spin–orbit coupling, averaged over magnetic domains. The plasma frequency is Drude's, unscreened. All electrons are taken to have one mean free path λ, which isn't calculated. Correlations that make electrons heavier are left out.", "These are the figures of the magnetic order that is given, and can change much with that order.", "The remaining notes are on the crystal's structure and ground state.", "r²SCAN can give a metal moments that are too large, or that the real one lacks, and can choose the wrong order."], "caution": "Some of these results are doubtful; see the notes after them.", "structure": {"cell": {"a": 9.885}, "sites": [["Ni", "4a", 0, 0, 0], ["Fe", "4c", 0.25, 0.25, 0.25], ["Cr", "16e", 0.6267, 0.6267, 0.6267], ["S", "16e", 0.3827, 0.3827, 0.3827], ["S", "16e", 0.8682, 0.8682, 0.8682]], "relaxed_in": "r²SCAN", "starting_structure": "a calculated one from the Materials Project"}, "values": {"plasma_frequency_eV": 0.19, "rms_fermi_velocity_1e5_m_per_s": 0.85, "resistivity_times_mean_free_path_1e-16_ohm_m2": null, "spin_polarisation_of_current_percent": 99}, "ground_state": {"method": "r²SCAN", "program": "dft", "energy_above_hull_meV_per_atom": 0, "magnetic_order": "ferrimagnetic"}, "notes_on_the_results": {"notes": ["The resistivity times λ is 1300 × 10⁻¹⁶ Ω m² in all directions. A product of over 999 isn't given as a value, since it is only rough, and the k-mesh's noise can make it far too low.", "The mean plasma frequency is 0.19 eV for the majority spin and 0.01 eV for the minority spin, which add in squares. In these sums the two spins have 0.03 and 0.00 states per eV and atom. With one relaxation time, the current's spin polarisation is 99%, in favour of the majority spin.", "A plasma frequency under 0.2 eV may be mostly the k-mesh's noise.", "In this method it has few carriers, whose number rests on a slight overlap of the bands, so these figures are only rough.", "The remaining notes are on the crystal's structure and ground state.", "A distortion to a lower symmetry strains the crystal by up to 2.0% and shifts atoms by up to 0.07 Å, which is averaged out in the structure that is given.", "The ground state's bands, in r²SCAN, touch or overlap only slightly, and that functional can close a real gap."]}, "run_times": {"this_property": ["r²SCAN single point with band energies, 5 runs (14 atoms, 7×7×7 k-mesh, spin-polarised): from 27 s (bands at 40 k-points) to 80 s (bands at 320 k-points) on 16 vCPUs (AMD EPYC), summing to 4.7 min.", "BoltzTraP2, band interpolation and Boltzmann transport, 3 runs (14 atoms, 10 bands): from 3 s (196 irreducible k-points) to 5 s (102 irreducible k-points) on 4 vCPUs (AMD EPYC), summing to 13 s.", "Together these used 75 vCPU-minutes."]}}